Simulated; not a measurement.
{"formula": "Ni7PdPt4", "space_group": "P-1", "property": "magnetic ground state among collinear orders", "method": {"name": "r²SCAN", "program": "dft", "known_error": "On metals of V to Ni other than oxides and halides in our tests, it told rightly whether a magnet has a net moment or is an antiferromagnet in 82 of 96, made strong magnets' net moments 14% too large on average, and gave moments to 13 of 22 that have no magnetic order. Its competing phases and elements may have used any of our builds. Put on one zero, their energies agreed within 0.13 meV per atom in nine of ten, but about one magnetic run in fifty ended in another state."}, "notes": ["The moments are spins alone, and a site's is that within a sphere whose radius is about 0.4 of its atom's shortest bond.", "A label such as Ni1 counts that element's sites, in the structure's order.", "The values with spin–orbit coupling rest on a further run, with no atom moved and the spins started along c. All the others leave it out.", "Moments that are too large can reverse the polarisation's sign, as they do in iron.", "In our tests r²SCAN made most magnetic metals' net moments too large, a few by over half. A weak moment can be several times too large, and even a large one may not be real."], "caution": "Some of these results are doubtful; see the notes after them.", "values": {"magnetic_order": "ferromagnetic", "kind_of_order_is_decided_in_this_method": true, "net_moment_μB_per_formula_unit": 7.65, "magnetisation_T": 0.58, "site_moments_μB": {"Ni1": 0.97, "Ni2": 0.91, "Ni3": 0.96, "Ni4": 0.94, "Pd": 0.28, "Pt1": 0.34, "Pt2": 0.35}, "spin_polarisation_at_fermi_level_percent": -72, "with_spin_orbit": {"sizes_of_spin_moments_μB": {"Ni": 0.92, "Pd": 0.27, "Pt": 0.33}, "net_spin_moment_μB_per_formula_unit": 7.43}, "without_it_on_the_same_k_points": {"sizes_of_spin_moments_μB": {"Ni": 0.94, "Pd": 0.28, "Pt": 0.34}, "net_spin_moment_μB_per_formula_unit": 7.62}, "list_of_orders": [{"order": "parallel spins", "energy_meV_per_magnetic_atom": 0}, {"order": "spins opposed in none of the Ni3–Pt2 pairs at 2.53 Å, none of the Ni2–Ni3 pairs at 2.56 Å and all of the Ni4–Ni4 pairs at 2.63 Å (0.2 μB on only half of the Pt)", "energy_meV_per_magnetic_atom": 54}, {"order": "spins opposed in none of the Ni2–Ni3 pairs at 2.56 Å, none of the Ni4–Pt1 pairs at 2.59 Å, all of the Ni2–Pt1 pairs at 2.60 Å and all of the Ni4–Ni4 pairs at 2.63 Å (0.2 μB on only half of the Pt)", "energy_meV_per_magnetic_atom": 58}, {"order": "spins opposed in all of the Ni3–Pt2 pairs at 2.53 Å, none of the Ni2–Ni3 pairs at 2.56 Å and all of the Ni4–Ni4 pairs at 2.63 Å (0.2 μB on only half of the Pt)", "energy_meV_per_magnetic_atom": 89}]}, "structure": {"cell": {"a": 5.205, "b": 5.846, "c": 5.862, "alpha": 73.15, "beta": 78.33, "gamma": 64.31}, "sites": [["Ni", "1a", 0, 0, 0], ["Ni", "2i", 0.1666, 0.3338, 0.6713], ["Ni", "2i", 0.2465, 0.502, 0.9967], ["Ni", "2i", 0.4131, 0.8346, 0.6647], ["Pd", "1d", 0.5, 0, 0], ["Pt", "2i", 0.0841, 0.1779, 0.3307], ["Pt", "2i", 0.3317, 0.6582, 0.3226]], "relaxed_in": "r²SCAN", "starting_structure": "a calculated one from the Alexandria database"}, "ground_state": {"method": "r²SCAN", "program": "dft", "energy_above_hull_meV_per_atom": 41}, "notes_on_the_results": {"notes": ["By their coarse meshes of k-points, the list's energies can be several meV off.", "The polarisation is averaged over about 0.1 eV, and is negative since it favours the minority spin.", "This is the lowest state found from 44 collinear starts. The list's distances and energies, per Ni, are from rougher runs with fewer k-points, on the structure relaxed from parallel spins. With the two compared states relaxed and with the full k-points, the best other state lies 50 meV per Ni higher. The list leaves out further states, from +59 up."]}}